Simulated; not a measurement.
{"formula": "Co3Pt", "space_group": "Pmm2", "property": "orbital make-up of the electronic states", "method": {"name": "r²SCAN, with Löwdin's projections of the states", "program": "our DFT code", "known_error": "In our tests on 61 crystals, our DFT code and VASP agreed within 0.05 eV on a centre and 1 point on a share nine times in ten, but another choice of orbitals often changes a share by 10 to 60% of itself, and typically moves a centre by 0.1 eV, or by 0.3 for an early metal's d and 0.7 for a metal's p."}, "notes": ["Our DFT code projects the states on free atoms' orbitals, made orthogonal by Löwdin's method, and our own script averages over energy, so counts and shares are approximate.", "A shell's centre is the mean energy of the middle 80% of its filled states, over all its element's atoms, and its marks are the means around their 10% and 90% points. Its count includes its share of the bonds, so a formally empty shell has one too.", "Energies are from the Fermi level, and states are counted down to −12 eV. A shell may have gaps between its marks, so its centre is a mean and needn't be a level. Weight in a distant band can pull a mark far out, and the centre too.", "Densities of states are of both spins, and are converged to about 5%, except beside narrow peaks and in dips. Those at the Fermi level are averaged over about 0.1 eV, so beside a steep edge they take in its tail.", "The rest of the states lies in shells that aren't named, such as most elements' outer s, or in no orbital, as between the atoms. Most metals' empty p shells aren't projected on, so their neighbours' counts and shares take in part of that weight.", "These states are calculated without spin–orbit coupling, which would split Pt 5d.", "The remaining notes are on the crystal's structure and ground state.", "r²SCAN puts the magnetic metals Cr, Fe and Co too low in energy beside many of their compounds, so one that has been made can seem unstable, most of all where that element is among its competing phases.", "r²SCAN can give a metal moments that are too large, or that the real one lacks, and can choose the wrong order."], "caution": "The crystal's structure or ground state is in some doubt; see the notes after the results.", "values": {"filled_shells": {"Co 3d": {"electrons_per_atom": 7.7, "centre_eV": -2.71, "lower_mark_eV": -5.0, "upper_mark_eV": -0.8}, "Pt 5d": {"electrons_per_atom": 9.0, "centre_eV": -4.28, "lower_mark_eV": -6.4, "upper_mark_eV": -1.4}}, "states_at_the_fermi_level_per_eV_per_atom": 0.67, "mean_states_per_eV_per_atom_in_ranges_from_the_fermi_level": {"−1.5 to 0 eV": 1.16, "−0.3 to 0 eV": 0.8, "0 to 0.3 eV": 0.64, "0 to 1.5 eV": 1.09}, "shares_at_the_fermi_level_percent": {"Co 3d": 75, "Pt 5d": 10, "the rest": 15}, "states_at_the_fermi_level_per_eV_per_atom_of_its_element": {"Co 3d": 0.67, "Pt 5d": 0.28}}, "structure": {"cell": {"a": 2.637, "b": 4.12, "c": 4.448}, "sites": [["Co", "1a", 0, 0, 0], ["Co", "1b", 0, 0.5, 0.3201], ["Co", "1c", 0.5, 0, 0.4696], ["Pt", "1d", 0.5, 0.5, 0.8208]], "relaxed_in": "r²SCAN", "starting_structure": "a calculated one from the Alexandria database"}, "ground_state": {"method": "r²SCAN", "program": "our DFT code", "energy_above_hull_meV_per_atom": 71, "magnetic_order": "ferromagnetic"}, "notes_on_the_results": {"notes": ["Within 1.5 eV of the Fermi level the density of states, per eV and atom and averaged over about 0.1 eV, is highest (2.13) at the lower end of that range. Within 1.5 eV of the Fermi level it is lowest (0.46) at the upper end of that range.", "The remaining notes are on the crystal's structure and ground state.", "The crystal lies 71 meV per atom above another structure of this formula, one from the Materials Project in space group P6_3/mmc."]}, "run_times": {"this_property": ["Our DFT code, r²SCAN single point with density of states (4 atoms, 936 k-points, 6,000-point k-mesh for the density of states, spin-polarised): 46 s on 16 vCPUs (AMD EPYC)."]}}